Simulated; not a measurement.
{"formula": "Sr3NiIr2O9", "space_group": "P-3m1", "property": "orbital make-up of the electronic states", "method": {"name": "r²SCAN+U (U = 2.4 eV on Ni), with Löwdin's projections of the states", "program": "our DFT code", "known_error": "In our tests on eleven compounds of Cr to Ni, VASP's U, which acts on other orbitals than our DFT code's, gave the d states 1 to 9 points more of the valence edge, in one made the lowest empty state another band's, and moved the d states' centre up by up to 0.4 eV and the anion's p down by up to 0.6 in the five where those were compared, while another choice of orbitals often changes a share by 10 to 60% of itself."}, "notes": ["Our DFT code projects the states on free atoms' orbitals, made orthogonal by Löwdin's method, and our own script averages over energy, so counts and shares are approximate.", "A shell's centre is the mean energy of the middle 80% of its filled states, over all its element's atoms, and its marks are the means around their 10% and 90% points. Its count includes its share of the bonds, so a formally empty shell has one too.", "What a shell has below the lowest energy that is counted, as in the 2s bands of N, O and F, is left out, so its count can be short.", "Energies are from the Fermi level, and states are counted down to −12 eV. A shell may have gaps between its marks, so its centre is a mean and needn't be a level. Weight in a distant band can pull a mark far out, and the centre too.", "The U lowers the filled states of the shell that it acts on and raises the empty ones, so these figures depend on its size.", "Densities of states are of both spins, and are converged to about 5%, except beside narrow peaks and in dips. Those at the Fermi level are averaged over about 0.1 eV, so beside a steep edge they take in its tail.", "The rest of the states lies in shells that aren't named, such as most elements' outer s, or in no orbital, as between the atoms. Most metals' empty p shells aren't projected on, so their neighbours' counts and shares take in part of that weight.", "The empty d shell of Sr is projected on for the shares, and not for the counts.", "The d shell of Sr is wide enough to take in part of the neighbours' states, so its weight at the Fermi level can be too high.", "These states are calculated without spin–orbit coupling, which would split Ir 5d.", "The remaining notes are on the crystal's structure and ground state.", "The magnetic orders were compared without spin–orbit coupling, which is strong on Ir, and can change which is lowest.", "r²SCAN+U can choose the wrong magnetic order, or give one to a crystal that really has none."], "caution": "The crystal's structure or ground state is in some doubt; see the notes after the results.", "structure": {"cell": {"a": 5.575, "c": 6.844}, "sites": [["Sr", "1a", 0, 0, 0], ["Sr", "2d", "1/3", "2/3", 0.347], ["Ni", "1b", 0, 0, 0.5], ["Ir", "2d", "1/3", "2/3", 0.833], ["O", "3e", 0.5, 0, 0], ["O", "6i", 0.1704, 0.8296, 0.6721]], "relaxed_in": "r²SCAN+U (U = 2.4 eV on Ni)", "starting_structure": "a calculated one from the Alexandria database"}, "values": {"filled_shells": {"Ni 3d": {"electrons_per_atom": 8.1, "centre_eV": -4.03, "lower_mark_eV": -6.5, "upper_mark_eV": -1.9}, "Ir 5d": {"electrons_per_atom": 6.3, "centre_eV": -4.94, "lower_mark_eV": -8.0, "upper_mark_eV": -0.5}, "O 2p": {"electrons_per_atom": 5.1, "centre_eV": -3.9, "lower_mark_eV": -7.3, "upper_mark_eV": -1.4}}, "states_at_the_fermi_level_per_eV_per_atom": 0.19, "mean_states_per_eV_per_atom_in_ranges_from_the_fermi_level": {"−1.5 to 0 eV": 0.35, "−0.3 to 0 eV": 0.17, "0 to 0.3 eV": 0.21, "0 to 1.5 eV": 0.18}, "shares_at_the_fermi_level_percent": {"Ir 5d": 49, "O 2p": 44, "Sr 4d": 3, "Ni 3d": 1, "the rest": 2}, "states_at_the_fermi_level_per_eV_per_atom_of_its_element": {"Sr 4d": 0.027, "Ni 3d": 0.037, "Ir 5d": 0.69, "O 2p": 0.14}}, "ground_state": {"method": "r²SCAN+U", "program": "our DFT code", "energy_above_hull_meV_per_atom": 25, "magnetic_order": "ferromagnetic"}, "notes_on_the_results": {"notes": ["Within 1.5 eV of the Fermi level the density of states, per eV and atom and averaged over about 0.1 eV, is highest (0.86) at −0.50 eV. It stays above half of that from −0.68 to −0.38 eV. Unaveraged, it is under 0.002, as in a gap or a very light band, from about +0.78 to +1.28 eV.", "The remaining notes are on the crystal's structure and ground state.", "The Ir ions lie on a symmetry axis and, by a rough count from the net moment, may have their d level partly filled, and no run started from a Jahn–Teller distortion that alternates from ion to ion. So r²SCAN+U could have missed a gap that needs such a distortion, or an order of the orbitals or charges.", "The electrons with a U may settle in several states, and this is the lowest that a search found in this cell.", "The crystal comes out as a metal with its U, which suits insulators: a U favours moments, and an order of charges or orbitals that would open a gap can be missed."]}, "run_times": {"this_property": ["Our DFT code, r²SCAN+U single point with density of states, 2 runs (15 atoms, 320 k-points, 1,960-point k-mesh for the density of states, spin-polarised): 49 to 80 s each on 16 vCPUs.", "Of these, the runs added for the analysis of the shells (methods run: r²SCAN+U) used 21 vCPU-minutes.", "Of these, the runs added for the analysis of the Fermi level (methods run: r²SCAN+U) used 13 vCPU-minutes.", "A calculation may also rest on runs that weren't added for it."]}}